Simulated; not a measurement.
{"material": "Fe(110) on ZrO₂(001) (baddeleyite structure)", "family": "metal films on oxides and halides", "design": {"metal": "Fe(110)", "substrate": "ZrO2(001)"}, "interface": "Fe(110) on ZrO₂(001) (baddeleyite structure)", "metal_structure": "bcc", "model": "A clean film on a clean face, at 0 K. It is strained to a common cell with at least six of its atoms to a layer, and never to a smaller one or a multiple of that, even where the two lattices match, so it usually meets the face at many different sites. The work of adhesion is the work to part them, or twice the metal's surface energy if that is less. The contact angle follows from it by the Young–Dupré equation.", "method": "r²SCAN+rVV10 with PAW at 450 eV, in the DFT code. The learned potential PET-MAD searched for the face's reconstruction and the film's placing, and DFT relaxed the lowest that it found, with the ceramic's lower half held and the film's outer layers rigid. There is no dipole correction. Each material's crystal and surface energy, and an insulator's band edges, were calculated once beforehand, and aren't among this design's timed runs.", "check_against_measurements": {"summary": "The work of adhesion was compared with published wetting, mostly read at second hand (Harding 1970, Ogino 1973, Li 1992, Gladkikh 2015, and others). Nearly all is of liquid drops, whose works were divided by 0.78, the median ratio of the liquids' measured tensions to the calculated surface energies. On 46 pairs, changes were 0.73 J/m² off, against 0.84 for predicting none, but changes of substrate alone were no better than predicting none, and Fe, Co and Ni on silica came out about 1 J/m² too low. So the least change is supported only for a change of metal. A single contact angle, fitted to all pairs, does better, at 0.60. Pairs that reacted in the laboratory were left out, though some are allowed here, such as Ti on MgO. The angle was not scored, and the height and the barrier are unchecked. Three pairs that were found later, on Y₂O₃ and BaTiO₃, were missed by 0.4 to 0.6 J/m², and leave those figures nearly as they are. Only 16 of the listed crystals were compared, so the rest are unchecked, as are films of Sb, Bi and compounds.", "properties": {"work of adhesion": {"bar": "missed, with an error in a change of 0.73 J/m² where at most 0.45 was allowed, and 73% of signs right where 80% were needed", "least_change_taken_as_resolved": "0.8 J/m²"}}, "failed": {"a work of adhesion's change between two substrates": "an error in a change of 0.68 J/m², against a bar of 0.45 and 0.60 for predicting no change"}}, "warnings": ["PET-MAD has no spin and distorts iron films, so this placing is little better than random. A defect left in the film can lower the work by about 0.25 J/m².", "The pair was screened for reactions by a potential with no spin, which can miss this metal's."], "work_of_adhesion_J_per_m2": 1.86, "work_to_part_J_per_m2": 1.86, "work_to_part_before_sides_relax_J_per_m2": 2.68, "work_to_part_by_PET_MAD_J_per_m2": 2.06, "contact_angle_degrees": 110, "metal_surface_energy_J_per_m2": 2.84, "ceramic_surface_energy_mean_of_both_faces_J_per_m2": 1.85, "first_layer_above_highest_ceramic_atom_angstrom": 1.34, "first_layer_to_nearest_ceramic_atom": {"Fe–O": {"least_angstrom": 1.94, "mean_angstrom": 2.29}, "Fe–Zr": {"least_angstrom": 2.64, "mean_angstrom": 3.07}}, "area_angstrom2": 53.7, "film_principal_strains": [0.0496, -0.0136], "angle_as_laid_between_film_shortest_in_plane_bond_and_face_shortest_repeat_degrees": 45.6, "k_mesh": [4, 4, 1], "electron_barrier_with_HSE06_edges_eV": 1.4, "ceramic_HSE06_gap_on_its_mesh_eV": 5.23, "barrier_range_over_the_middle_atoms_eV": 0.44, "barrier_definition": "The bulk's HSE06 conduction edge, lined up on the electrostatic potential at the slab's middle atoms, less the slab's r²SCAN+rVV10 Fermi level. The range is the span of those atoms' line-ups. That span is between single sites of a thin, relaxed slab, and isn't the mean's error. In 101 test designs the innermost atoms alone moved the mean by at most about 0.25 eV.", "bulk_HSE06_and_r2SCAN_edges_seconds_on_16_CPUs": 103, "structure_relaxed_by_PET_MAD": {"cell_angstrom": [[5.131, 5.232, 0.0], [-5.131, 5.232, 0.0], [0.0, 0.0, 28.062]], "elements": ["O", "O", "O", "O", "Zr", "Zr", "Zr", "Zr", "O", "O", "O", "O", "O", "O", "O", "O", "Zr", "Zr", "Zr", "Zr", "O", "O", "O", "O", "O", "O", "O", "O", "Zr", "Zr", "Zr", "Zr", "O", "O", "O", "O", "O", "O", "O", "O", "Zr", "Zr", "Zr", "Zr", "O", "O", "O", "O", "Fe", "Fe", "Fe", "Fe", "Fe", "Fe", "Fe", "Fe", "Fe", "Fe", "Fe", "Fe", "Fe", "Fe", "Fe", "Fe", "Fe", "Fe", "Fe", "Fe", "Fe", "Fe", "Fe", "Fe", "Fe", "Fe", "Fe", "Fe", "Fe", "Fe", "Fe", "Fe", "Fe", "Fe", "Fe", "Fe"], "positions_angstrom": [[-3.629, 6.755, 5.5], [1.502, 6.755, 5.5], [3.831, 4.196, 5.853], [-1.3, 4.196, 5.853], [-4.851, 5.473, 6.418], [0.28, 5.473, 6.418], [2.656, 2.786, 6.655], [-2.474, 2.786, 6.655], [-0.965, 6.784, 7.164], [-0.965, 1.551, 7.164], [1.073, 3.913, 7.59], [1.073, 9.145, 7.59], [-3.7, 6.456, 8.071], [1.43, 6.456, 8.071], [3.413, 3.55, 8.598], [-1.718, 3.55, 8.598], [-0.045, 7.626, 9.004], [-0.045, 2.394, 9.004], [2.214, 4.996, 9.369], [-2.917, 4.996, 9.369], [-1.259, 6.177, 9.763], [3.872, 6.177, 9.763], [0.624, 3.881, 10.402], [0.624, 9.114, 10.402], [1.081, 1.33, 10.755], [1.089, 6.573, 10.684], [2.965, 4.275, 11.292], [-2.137, 4.292, 11.282], [-0.499, 5.493, 11.65], [4.659, 5.411, 11.638], [1.729, 2.849, 12.088], [1.772, 8.066, 12.018], [-1.737, 6.897, 12.509], [3.474, 6.855, 12.487], [0.128, 3.944, 13.039], [0.205, 9.131, 12.88], [0.736, 1.307, 13.573], [0.737, 6.589, 13.291], [2.514, 3.615, 13.994], [-2.55, 3.576, 13.99], [-0.816, 7.888, 14.259], [-1.006, 2.268, 14.358], [1.094, 5.035, 14.632], [-3.271, 5.26, 14.825], [-1.138, 5.89, 14.954], [2.805, 6.165, 15.232], [-0.076, 9.604, 15.368], [0.054, 3.393, 15.795], [1.143, 4.367, 17.132], [0.377, 1.975, 17.133], [3.806, 5.226, 16.652], [-0.579, 6.269, 16.785], [-1.41, 3.77, 17.134], [1.949, 6.892, 16.821], [2.939, 2.778, 16.994], [-3.164, 5.422, 17.42], [0.395, 8.613, 16.868], [2.859, 4.389, 18.704], [1.866, 2.06, 18.852], [0.141, -0.267, 18.631], [0.988, 6.048, 18.731], [-0.041, 3.605, 18.889], [-1.505, 1.491, 18.562], [-0.666, 7.764, 18.706], [-1.476, 5.48, 18.792], [-3.212, 3.201, 18.629], [1.271, 4.67, 20.544], [0.131, 2.344, 20.544], [4.121, 5.251, 20.544], [-0.439, 6.414, 20.544], [-1.579, 4.088, 20.544], [2.411, 6.995, 20.544], [2.981, 2.926, 20.544], [-3.29, 5.832, 20.544], [0.701, 8.739, 20.544], [2.696, 4.96, 22.562], [1.556, 2.635, 22.562], [0.416, 0.309, 22.562], [0.986, 6.704, 22.562], [-0.154, 4.379, 22.562], [-1.294, 2.054, 22.562], [-0.724, 8.449, 22.562], [-1.864, 6.123, 22.562], [-3.004, 3.798, 22.562]]}, "structure_relaxed_by_DFT": {"cell_angstrom": [[5.131, 5.232, 0.0], [-5.131, 5.232, 0.0], [0.0, 0.0, 28.062]], "elements": ["O", "O", "O", "O", "Zr", "Zr", "Zr", "Zr", "O", "O", "O", "O", "O", "O", "O", "O", "Zr", "Zr", "Zr", "Zr", "O", "O", "O", "O", "O", "O", "O", "O", "Zr", "Zr", "Zr", "Zr", "O", "O", "O", "O", "O", "O", "O", "O", "Zr", "Zr", "Zr", "Zr", "O", "O", "O", "O", "Fe", "Fe", "Fe", "Fe", "Fe", "Fe", "Fe", "Fe", "Fe", "Fe", "Fe", "Fe", "Fe", "Fe", "Fe", "Fe", "Fe", "Fe", "Fe", "Fe", "Fe", "Fe", "Fe", "Fe", "Fe", "Fe", "Fe", "Fe", "Fe", "Fe", "Fe", "Fe", "Fe", "Fe", "Fe", "Fe"], "positions_angstrom": [[-3.629, 6.755, 5.5], [1.502, 6.755, 5.5], [3.831, 4.196, 5.853], [-1.3, 4.196, 5.853], [-4.851, 5.473, 6.418], [0.28, 5.473, 6.418], [2.656, 2.786, 6.655], [-2.474, 2.786, 6.655], [-0.965, 6.784, 7.164], [-0.965, 1.551, 7.164], [1.073, 3.913, 7.59], [1.073, 9.145, 7.59], [-3.7, 6.456, 8.071], [1.43, 6.456, 8.071], [3.413, 3.55, 8.598], [-1.718, 3.55, 8.598], [-0.045, 7.626, 9.004], [-0.045, 2.394, 9.004], [2.214, 4.996, 9.369], [-2.917, 4.996, 9.369], [-1.259, 6.177, 9.763], [3.872, 6.177, 9.763], [0.624, 3.881, 10.402], [0.624, 9.114, 10.402], [1.08, 1.339, 10.724], [1.082, 6.572, 10.669], [2.963, 4.282, 11.293], [-2.136, 4.299, 11.264], [-0.49, 5.486, 11.666], [4.66, 5.43, 11.655], [1.736, 2.842, 12.084], [1.779, 8.063, 12.02], [-1.744, 6.885, 12.484], [3.462, 6.87, 12.446], [0.164, 3.965, 13.016], [0.203, 9.143, 12.861], [0.706, 1.305, 13.5], [0.744, 6.591, 13.302], [2.513, 3.551, 14.041], [-2.527, 3.585, 13.944], [-0.792, 7.89, 14.262], [-0.996, 2.292, 14.36], [1.157, 5.025, 14.634], [-3.271, 5.275, 14.715], [-1.166, 5.93, 14.967], [2.9, 6.097, 15.166], [0.122, 9.42, 15.352], [-0.064, 3.559, 15.747], [1.002, 4.491, 17.29], [0.107, 2.092, 17.154], [4.058, 5.094, 16.861], [-0.698, 6.281, 16.856], [-1.741, 3.824, 17.155], [2.22, 6.695, 16.947], [2.757, 2.749, 17.172], [-3.373, 5.636, 17.332], [0.636, 8.548, 17.012], [2.588, 4.751, 19.053], [1.421, 2.412, 19.134], [0.235, 0.063, 19.075], [0.83, 6.473, 19.016], [-0.331, 4.135, 19.149], [-1.463, 1.805, 19.039], [-0.852, 8.219, 19.038], [-1.954, 5.914, 19.123], [-3.153, 3.551, 19.086], [1.137, 4.409, 21.08], [-0.003, 2.084, 21.08], [3.987, 4.99, 21.08], [-0.573, 6.153, 21.08], [-1.714, 3.828, 21.08], [2.277, 6.734, 21.08], [2.847, 2.665, 21.08], [-3.424, 5.572, 21.08], [0.567, 8.479, 21.08], [2.562, 4.7, 23.099], [1.422, 2.374, 23.099], [0.282, 0.049, 23.099], [0.852, 6.444, 23.099], [-0.288, 4.118, 23.099], [-1.428, 1.793, 23.099], [-0.858, 8.188, 23.099], [-1.998, 5.862, 23.099], [-3.139, 3.537, 23.099]]}, "notes_on_the_results": {"warnings": ["The ceramic's highest atom, from which the height is taken, is one O that stands 0.21 Å higher than the top of the bare face. It needn't have risen alone."]}, "run_times": ["search of a film's placings with PET-MAD (84 atoms): 77 s on 16 vCPUs (AMD EPYC).", "r²SCAN+rVV10 relaxation of a slab, 5 runs (36 to 84 atoms): 59 to 2,200 s each on 16 vCPUs (AMD EPYC, Intel Xeon).", "r²SCAN+rVV10 levels of a slab (84 atoms): 171 s on 16 vCPUs (AMD EPYC)."]}